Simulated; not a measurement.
{"formula": "Ba4Ag3Ga", "space_group": "Pmm2", "property": "electric field gradients and quadrupole couplings", "method": {"name": "r²SCAN", "program": "dft", "known_error": "In our tests on 74 crystals, 83 quadrupole couplings of various elements lay typically 10% from the measured ones, and within 25% four times in five, though small ones can be far off."}, "notes": ["The gradients are for atoms at rest. Vzz is the tensor's principal value of largest size. A coupling is the size of eQVzz/h, for the isotope's tabulated quadrupole moment Q (Stone, IAEA, INDC(NDS)-0833, 2021). A site's number counts its element's sites in the structure's order."], "caution": "Some of these results are doubtful; see the notes after them.", "values": {"sites": {"Ba1": {"Vzz_1e21_V_per_m2": 6.94, "asymmetry": 0.15, "isotope": "137Ba", "quadrupole_coupling_size_MHz": 39.6, "highest_NQR_line_MHz": 19.9}, "Ba2": {"Vzz_1e21_V_per_m2": -4.27, "asymmetry": 0.12, "isotope": "137Ba", "quadrupole_coupling_size_MHz": 24.4, "highest_NQR_line_MHz": 12.2}, "Ba3": {"Vzz_1e21_V_per_m2": 3.02, "asymmetry": 0.58, "isotope": "137Ba", "quadrupole_coupling_size_MHz": 17.2, "highest_NQR_line_MHz": 9.09}, "Ba4": {"Vzz_1e21_V_per_m2": -0.59, "asymmetry": 0.71, "isotope": "137Ba", "quadrupole_coupling_size_MHz": 3.35, "highest_NQR_line_MHz": 1.81}, "Ag1": {"Vzz_1e21_V_per_m2": -5.38, "asymmetry": 0.55}, "Ag2": {"Vzz_1e21_V_per_m2": -4.85, "asymmetry": 0.94}, "Ag3": {"Vzz_1e21_V_per_m2": -13.0, "asymmetry": 0.8}, "Ga": {"Vzz_1e21_V_per_m2": 3.14, "asymmetry": 0.97, "isotope": "69Ga", "quadrupole_coupling_size_MHz": 13.0, "highest_NQR_line_MHz": 7.44}}}, "structure": {"cell": {"a": 4.735, "b": 4.963, "c": 12.321}, "sites": [["Ba", "1a", 0, 0, 0], ["Ba", "1b", 0, 0.5, 0.2775], ["Ba", "1c", 0.5, 0, 0.501], ["Ba", "1d", 0.5, 0.5, 0.7818], ["Ag", "1a", 0, 0, 0.7024], ["Ag", "1b", 0, 0.5, 0.5758], ["Ag", "1c", 0.5, 0, 0.1932], ["Ga", "1d", 0.5, 0.5, 0.0785]], "relaxed_in": "r²SCAN", "starting_structure": "a calculated one from the Alexandria database"}, "ground_state": {"method": "r²SCAN", "program": "dft", "energy_above_hull_meV_per_atom": 34, "magnetic_order": "none"}, "notes_on_the_results": {"notes": ["By Löwdin's projections, Ga's p orbital along the axis of Vzz holds 0.72 electrons, and the two across it 0.84 each on average. These counts move charge from anions to cations, so they compare only between sites with like neighbours, and to about 0.03 electron. In our tests an imbalance of under 0.2 electron followed the gradient poorly.", "At Ba1, Ba2, Ba3, Ba4, Ag1, Ag2 and Ag3, a coarser mesh of k-points may change the gradient by up to a quarter, or by 0.04 × 10²¹ V/m² where it is small.", "Where the asymmetry is near 1, Vzz's sign and axis say little."]}, "run_times": {"this_property": ["r²SCAN single point with electric field gradients, 2 runs (8 atoms): 30 s (640 k-points) and 54 s (1,430 k-points) on 16 vCPUs (AMD EPYC).", "r²SCAN single point (8 atoms, 294 k-points): 61 s on 4 vCPUs (AMD EPYC).", "Together these used 26 vCPU-minutes."]}}